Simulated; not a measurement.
{"formula": "CaY4Au5", "space_group": "P4/mmm", "property": "Mössbauer parameters", "of": {"nucleus": "197Au"}, "method": {"name": "r²SCAN", "program": "dft", "known_error": "Those of linear gold(I) were 11 to 38% too small, and those of square-planar gold(III) up to 1.9 mm/s off, most of all where the measured one is near zero."}, "notes": ["Spin–orbit coupling is left out, which can move the gradients at and beside Au. In our tests it moved some heavy elements' by next to nothing, and Bi's in Bi₂Se₃ by over half.", "The line was fitted to shifts from −1.47 to +2.45 mm/s, so one outside that range may be further off."], "caution": "Some of these results are doubtful; see the notes after them.", "structure": {"cell": {"a": 3.585, "c": 18.053}, "sites": [["Ca", "1a", 0, 0, 0], ["Y", "2g", 0, 0, 0.2008], ["Y", "2g", 0, 0, 0.4007], ["Au", "1d", 0.5, 0.5, 0.5], ["Au", "2h", 0.5, 0.5, 0.1093], ["Au", "2h", 0.5, 0.5, 0.3012]], "relaxed_in": "r²SCAN", "starting_structure": "a calculated one from the Alexandria database"}, "values": {"sites": {"Au1": {"isomer_shift_mm_per_s": null, "quadrupole_splitting_mm_per_s": 0.01, "Vzz_1e21_V_per_m2": 0.089, "asymmetry": 0, "Vzz_axis": "along c"}, "Au2": {"isomer_shift_mm_per_s": null, "quadrupole_splitting_mm_per_s": 0.1}, "Au3": {"isomer_shift_mm_per_s": null, "quadrupole_splitting_mm_per_s": -0.26, "Vzz_1e21_V_per_m2": -2.47, "asymmetry": 0, "Vzz_axis": "along c (towards a neighbouring Au)"}}}, "ground_state": {"method": "r²SCAN", "program": "dft", "energy_above_hull_meV_per_atom": 37, "magnetic_order": "none"}, "notes_on_the_results": {"notes": ["The parameters are for atoms at rest. Velocities are for the γ ray of 77.3 keV. The splitting has the sign of eQVzz, for the ground level's tabulated quadrupole moment Q of +547 mb (Stone, IAEA, INDC(NDS)-0833, 2021). A site's number counts its element's sites in the structure's order.", "At Au1 the isomer shift comes out as +5.99 mm/s.", "At Au2 the isomer shift comes out as +6.37 mm/s.", "At Au2, a coarser mesh of k-points changes the quadrupole splitting by 0.04 mm/s.", "So its gradient, in 10²¹ V/m², isn't given as a value: Vzz = +0.93 along c and η = 0.", "At Au3 the isomer shift comes out as +5.86 mm/s.", "By Löwdin's projections in the DFT code, Au1's d orbitals hold 9.60 electrons, and dxy + dx²−y² − (dxz + dyz)/2 − dz² is 0.00, with z along the axis of Vzz; Au2's d orbitals hold 9.64 electrons, and dxy + dx²−y² − (dxz + dyz)/2 − dz² is −0.01, with z along the axis of Vzz; Au3's d orbitals hold 9.60 electrons, and dxy + dx²−y² − (dxz + dyz)/2 − dz² is 0.00, with z along the axis of Vzz. These counts move charge from anions to cations, so they compare only between sites with like neighbours, and to about 0.03 electron. A positive imbalance makes Vzz more positive, but uneven p orbitals, which aren't counted, often outweigh it.", "The isomer shift is against a source in Pt, from the density at the nucleus by a straight line that is fitted to the measured shifts of 12 sites. It misses those by nearly a fifth of their range, so the shift isn't given as a value."]}, "run_times": {"this_property": ["r²SCAN single point with electric field gradients (10 atoms, 1,734 k-points): 68 s on 4 vCPUs (Intel Xeon).", "r²SCAN single point with electric field gradients on a coarser k-mesh as a check (10 atoms, 800 k-points): 2.8 min on 4 vCPUs (Intel Xeon).", "r²SCAN single point (10 atoms, 392 k-points): 33 s on 4 vCPUs (AMD EPYC).", "Together these used 18 vCPU-minutes."]}}